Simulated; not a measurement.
{"formula": "SrAu9Al2", "space_group": "I4_1/amd", "property": "optical response and colour of a metal", "method": {"name": "r²SCAN", "program": "dft", "known_error": "In our tests on 21 metals, its reflectance near 633 nm missed the measured one by 4 percentage points in the median, but by 19 to 28 in copper, TiN and AuAl₂, and in an earlier test by 38 in VN."}, "notes": ["The spectrum is that of independent particles, without local fields or spin–orbit coupling. The free electrons' damping isn't calculated, but taken as 0.1 eV. The transitions between bands are smeared by 0.1 eV, and their lifetimes, which would smooth peaks and dips, are left out.", "A reflectance is a flat surface's at normal incidence, and the colour is that of its mirror reflection in daylight. They and ε are means over polarisations. The film is free-standing and has that mean ε, and the sunlight is AM1.5G. The sphere is far smaller than the wavelength, and a value for a range is a mean over photon energy.", "r²SCAN puts the filled d bands of Au too high, so any transitions from them begin too low, in a true metal by some tenths of an eV.", "The lowest plasmon is taken as the first energy at which ε₁ rises through zero with an ε₂ under 2, or under 5 if that zero is sharp."], "structure": {"origin_choice": 2, "cell": {"a": 11.241, "c": 7.186}, "sites": [["Sr", "4a", 0, 0.75, 0.125], ["Au", "4b", 0, 0.25, 0.375], ["Au", "32i", 0.1208, 0.0499, 0.1832], ["Al", "8d", 0, 0, 0.5]], "relaxed_in": "r²SCAN", "starting_structure": "a calculated one from the Alexandria database"}, "values": {"unscreened_plasma_energy_of_free_electrons_eV": 4.59, "least_unscreened_plasma_energy_over_polarisations_eV": 4.42, "polarisation_of_plasmon_and_onset": "none, as they are those of the mean ε", "lowest_plasmon_eV": null, "interband_onset_eV": null, "reflectance_percent": {"450 nm": 56, "550 nm": 75, "633 nm": 82, "650 nm": 82}, "permittivity_at_633_nm": {"ε1": -17, "ε2": 8.3}, "interband_ε2": {"0.5 eV": 168, "0.75 eV": 77, "1 eV": 45, "1.25 eV": 25, "1.5 eV": 16, "2 eV": 7.5, "3 eV": 5.5, "5 eV": 4.3}, "plasmonic_quality_−ε1/ε2_at_633_nm": 2.0, "colour_CIELAB": {"L*": 90, "a*": -1, "b*": 16, "C*": 16}, "sunlight_absorbed_by_an_opaque_piece_percent": 22, "daylight_through_a_10_nm_film_percent": 42, "width_of_hyperbolic_range_eV": 0.0, "absorption_of_a_small_sphere_in_water_um2_per_um3": {"400 to 700 nm": 31, "700 to 1350 nm": 2.2}, "mean_interband_ε2_from_800_to_2500_nm": 55}, "ground_state": {"method": "r²SCAN", "program": "dft", "energy_above_hull_meV_per_atom": 21, "magnetic_order": "none"}, "notes_on_the_results": {"notes": ["The free electrons' plasma energy is 4.59 eV (4.4 across c and 4.9 along c). The mean ε₁ first rises through zero at 6.13 eV, but with an ε₂ of 3.7 that is too damped to count as a plasmon. With such a loss a zero counts only if its width is under a fifth of its energy, and this one's width is more than that energy. The mean ε has no plasmon up to 22 eV.", "Up to 8 eV, the mean ε₂ of the transitions between bands has a local peak of 6.8 at 3.5 eV. It is already over 1 at 0.3 eV, the lowest energy that is looked at, so no onset is given.", "At 633 nm, depending on the polarisation, it reflects 81% across c and 85% along c, a contrast of 4 points.", "The absorption of a small sphere of it in water has no strong, clear peak between 0.5 and 5 eV, but rises to 89 μm² per μm³ by 5 eV. The sphere's plasmon needs ε₁ near −3.5 and a small ε₂.", "From 5.97 eV to 6.27 eV, ε₁ is negative for one polarisation and positive for another. But to count as hyperbolic it has to be larger in size than ε₂ in both, and no such range is 0.05 eV wide. Within that stretch it comes nearest at 6.21 eV, where ε is 0.10 + 3.8i across c and −0.10 + 3.3i along c."]}, "run_times": {"this_property": ["r²SCAN single point with independent-particle optics (24 atoms, 160 k-points, 80-point k-mesh for the optics, 331 bands, k·p interpolation between the k-points): 2.5 min on 16 vCPUs (Intel Xeon)."]}}